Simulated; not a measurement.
{"subject": "A step of wet etching: the Hf–N bond of HfF₃–NH₂, attacked in water by HF, with 3 further water molecules", "context": "The cluster is a free molecule that stands for one site of the oxidised surface of a nitride of Hf, with no lattice to hold it. A metal starts with at most four neighbours here, fewer than it has in many solids, and so may react far more easily than its film. Its levels include its uptake of water, which is taken to be fast, so they aren't like for like with a nonmetal's. It can take up only the case's own few waters, which it shares with any second metal, so it may still have too few. The etchant is met in dilute HF. Clusters and etchants are crossed systematically, so this needn't be a workable etch, and one step's rate isn't a film's etch rate.", "cluster_smiles": "[F][Hf:1]([F])([F])[NH2:2]", "etchant_smiles": "[FH:3]", "numbered_atoms": "1 is the centre, 2 leaves it, and 3 or an atom like it attacks. Protons on N, O, S and halogens are free to move, so the names are of the starting forms.", "total_charge": 0, "method": {"search": "A learned potential (OrbMol-v2), with a correction for the solvent that we fitted to DFT, searched at random for the complexes, intermediates and saddles, with protons passing directly or by way of the other molecules. It kept only paths on which the named etchant breaks the named bond, though a water may bind the centre too, and which leave the cluster's other bonds whole. So an attack by another of the molecules, on another bond or on a capping group may be faster. Most of that search ran on a quicker network that we taught to copy the potential, which then refined the lowest. A second search tried more of the waters on each metal, and other ways of sharing them and their protons, at the minima and saddles of the likelier paths, and a third did so again at those that then seemed to decide the barrier. DFT converged those that seemed clearly lower, and ωB97M-V chose among them. B3LYP-D4 binds each of a metal's ligands about 10 kJ/mol more weakly than ωB97M-V. That, and its liking for H₃O⁺, were then allowed for in choosing those forms, the paths and the side wells. All structures are closed shells, so no path by way of radicals, or of the solid's own electrons and holes, was searched.", "structures_and_vibrations": "B3LYP-D4 in PySCF, in a C-PCM continuum of water with SMD's radii (but at least 2 Å for metals), then converged the lowest candidates, followed each saddle downhill to both its ends by relaxations in short steps, and gave the vibrations, by differences of its forces. Its basis is def2-SVP on H to F, and def2-TZVP on heavier atoms without the main groups' f functions, with diffuse functions on N, chalcogens and halogens. Every structure, vibration and energy here is from DFT or beyond. ", "energies": "Final energies are single points by PySCF, in the def2-TZVPD basis with density fitting, in SMD's continuum of water at 25 °C, with SMD18's radii for Br and I and at least 2 Å for each metal. Elements past Kr have def2's scalar-relativistic core potentials, and there is no other relativity, no spin–orbit coupling and no counterpoise correction. The second continuum is C-PCM, with 1.2 times the van der Waals radii (1.32 Å for H, and at least 2.4 Å for metals) and no surface tensions. The values in a vacuum are on the same structures. There most ions with two or more negative charges don't bind their last electrons, which only the basis holds in. CCSD(T) is a composite estimate of its basis limit in a vacuum, with ωB97M-V's solvation energy added: Hartree–Fock in quadruple zeta, MP2's correlation extrapolated from triple and quadruple zeta (both by PySCF), and Psi4's DLPNO-CCSD(T) less its local MP2 in triple zeta, with its normal cut-offs, but for a tight one on pairs and looser ones on triples. The bases are jun-cc-pV(n+d)Z for H, B to F and Al to Cl, cc-pwCVnZ for the d block, and aug-cc-pwCVnZ less its highest diffuse shell for the heavier p block, with core potentials from Cu on. The d block's outer cores and the heavier p block's d shells are correlated, and other cores are frozen. On 14 small reactions of ours, the local approximation was 0.014 eV (0.6% of their mean size) from canonical CCSD(T) on average, and at most 0.04 eV (3%), and bound every complex a little too weakly.", "charges_and_bond_orders": "Charges, Wiberg's bond orders (both in intrinsic atomic orbitals) and frontier levels are ωB97M-V's in SMD. Atoms are numbered by their lines in that point's own structure, and angles are in degrees.", "free_energies": "A free energy adds to each method's energy the zero-point and thermal terms of a rigid rotor and harmonic oscillator, with Grimme's free-rotor entropy for soft modes, at 1 mol/L. Each state is the lowest arrangement that was found for it, with no symmetry number or entropy of conformers, so values are for one bond. Changes of conformer and of hydrogen bonds, the moves of protons away from an intermediate's centre or within the reactants' and products' complexes, and a metal's uptake of water are all taken to be fast.", "barriers_and_rates": "The barrier is the largest rise in free energy along the path, from the separate reactants, their complex, or any intermediate that is reached before that rise's top. B3LYP-D4, with estimated thermal terms, judges which minima off the path are so reached. But where such a minimum seemed deep enough to raise the barrier, and its way in lay within about 30 kJ/mol of that top, ωB97M-V at 25 °C settles it for all methods. Every method's barrier is along the path that is lowest by ωB97M-V, which needn't be its own lowest. Rates are Eyring's, with no tunnelling or recrossing. The continuum is that of pure water at 25 °C at every temperature, which is a rough stand-in for a hot or concentrated bath, and its own entropy is counted in the energy. Bringing molecules together costs a gas's entropy here, so a barrier from the separate reactants probably grows too fast with temperature, by roughly 15 kJ/mol in 100 K, and these rates give no reliable activation energy."}, "known_errors": "These calculations missed their check against measurements, in every method. On 31 measured rates of molecules in water, ωB97M-V's barriers are 13 kJ/mol (17%) off on average, which is over a hundredfold in rate. It orders 49 of 53 clearly different pairs of molecules' rates rightly, but its differences are about as far off as the measured ones are large. Against 19 etch rates of Si, Ge and their compounds, each taken as one site's barrier, it's 27 kJ/mol (30%) off, and orders only 16 of 21 clear pairs rightly, so it doesn't predict selectivities. Its 22 activation energies are 30 kJ/mol (51%) too low on average. No molecule tested an oxidation, fluoride's attack on Si, or any bond of Si or Ge but Si–O, and nothing tested HfO₂, ZrO₂, a low-k film or any III–V compound but AlN. For metals, ωB97M-V's barriers are 15 kJ/mol (29%) too low on average for eight exchanges on dissolved Al and Ga. Against nine etch rates of metals' oxides they are 44 (54%) too low, and order only 8 of 14 clear pairs rightly. In our own tests, three new searches in place of the one, with an earlier and less thorough way of following them up, moved 102 barriers by 4 kJ/mol (6%) on average, 13 of them by over 10, and by at most 26. Converging and vibrating the structures again in a triple-zeta basis on every atom moved 21 smaller cases' barriers by 1.2 kJ/mol (1.4%) on average, and by at most 4. The forces leave out the grid's response. Adding it, on a finer grid, moved 34 structures' free energies by 0.3 kJ/mol on average (0.4% of a typical barrier), and by at most 3.", "separate_reactants": {"about": "The zero of every level is the cluster alone at 1 mol/L, and the etchant together with its waters at 1 mol/L, each in the continuum. Its metal has taken up no more water there, so the other levels include any that it then binds.", "cluster": {"centre": "Hf2", "centre's_charge": 2.04, "centre's_neighbours": [{"atoms": "Hf2–N1", "group": "NH₂, which leaves", "length_ang": 2.023, "bond_order": 1.01, "charge": -1.0, "hydrogen_bonds_accepted": 0}, {"atoms": "Hf2–F3", "group": "F", "length_ang": 1.959, "bond_order": 0.73, "charge": -0.57, "hydrogen_bonds_accepted": 0, "angle_from_the_leaving_atom": 108}, {"atoms": "Hf2–F4", "group": "F", "length_ang": 1.95, "bond_order": 0.76, "charge": -0.55, "hydrogen_bonds_accepted": 0, "angle_from_the_leaving_atom": 107}, {"atoms": "Hf2–F5", "group": "F", "length_ang": 1.953, "bond_order": 0.75, "charge": -0.56, "hydrogen_bonds_accepted": 0, "angle_from_the_leaving_atom": 106}], "highest_filled_eV": -9.824, "lowest_empty_eV": 0.682}, "etchant_with_its_waters": {"molecules": "HF + 3 H₂O", "highest_filled_eV": -11.694}}, "mechanism": "binding first: the metal takes a new group, beside its waters or in place of one, and the bond breaks afterwards", "lowest_path_found": [{"point": "the reactants' complex", "molecules": "HfH₆NO₂F₃ + HF + H₂O", "free_energy_at_25_C_kJ_per_mol": {"ωB97M-V": -158.9, "PBE0-D3(BJ)": -146.1, "r²SCAN-D4": -159.6, "LC-ωPBE-D3(BJ)": -161.8, "CCSD(T)": -155.0, "ωB97M-V in C-PCM": -188.5}, "energy_without_thermal_terms_by_ωB97M-V_kJ_per_mol": -215.0, "centre": "Hf2", "centre's_charge": 1.89, "centre's_neighbours": [{"atoms": "Hf2–N5", "group": "NH₃, which leaves", "length_ang": 2.367, "bond_order": 0.35, "charge": -0.81, "hydrogen_bonds_accepted": 0}, {"atoms": "Hf2–F1", "group": "F", "length_ang": 1.988, "bond_order": 0.68, "charge": -0.58, "hydrogen_bonds_accepted": 0, "angle_from_the_leaving_atom": 84}, {"atoms": "Hf2–F3", "group": "F", "length_ang": 1.979, "bond_order": 0.71, "charge": -0.56, "hydrogen_bonds_accepted": 0, "angle_from_the_leaving_atom": 176}, {"atoms": "Hf2–F4", "group": "F", "length_ang": 1.975, "bond_order": 0.71, "charge": -0.56, "hydrogen_bonds_accepted": 0, "angle_from_the_leaving_atom": 86}, {"atoms": "Hf2–O8", "group": "OH", "length_ang": 2.107, "bond_order": 0.57, "charge": -0.79, "hydrogen_bonds_accepted": 1, "angle_from_the_leaving_atom": 84}, {"atoms": "Hf2–O9", "group": "OH₂", "length_ang": 2.225, "bond_order": 0.39, "charge": -0.72, "hydrogen_bonds_accepted": 0, "angle_from_the_leaving_atom": 86}]}, {"point": "saddle 1", "what": "Between the two ends of its descents, Hf2–F6 forms and H14 moves from F6 to O7.", "unstable_mode_per_cm": "102i", "that_mode_mostly_changes": ["Hf2–F6"], "free_energy_at_25_C_kJ_per_mol": {"ωB97M-V": -116.6, "PBE0-D3(BJ)": -93.5, "r²SCAN-D4": -113.6, "LC-ωPBE-D3(BJ)": -109.4, "CCSD(T)": -113.3, "ωB97M-V in C-PCM": -144.8}, "energy_without_thermal_terms_by_ωB97M-V_kJ_per_mol": -180.2, "centre": "Hf2", "centre's_charge": 1.82, "centre's_neighbours": [{"atoms": "Hf2–N5", "group": "NH₃, which leaves", "length_ang": 2.36, "bond_order": 0.36, "charge": -0.79, "hydrogen_bonds_accepted": 0}, {"atoms": "Hf2–F1", "group": "F", "length_ang": 2.002, "bond_order": 0.64, "charge": -0.61, "hydrogen_bonds_accepted": 0, "angle_from_the_leaving_atom": 79}, {"atoms": "Hf2–F3", "group": "F", "length_ang": 2.008, "bond_order": 0.63, "charge": -0.61, "hydrogen_bonds_accepted": 0, "angle_from_the_leaving_atom": 79}, {"atoms": "Hf2–F4", "group": "F", "length_ang": 2.022, "bond_order": 0.62, "charge": -0.58, "hydrogen_bonds_accepted": 1, "angle_from_the_leaving_atom": 160}, {"atoms": "Hf2–F6", "group": "FH", "length_ang": 2.738, "bond_order": 0.13, "charge": -0.53, "hydrogen_bonds_accepted": 0, "angle_from_the_leaving_atom": 129}, {"atoms": "Hf2–O8", "group": "OH", "length_ang": 1.999, "bond_order": 0.86, "charge": -0.86, "hydrogen_bonds_accepted": 0, "angle_from_the_leaving_atom": 86}, {"atoms": "Hf2–O9", "group": "OH₂", "length_ang": 2.346, "bond_order": 0.29, "charge": -0.7, "hydrogen_bonds_accepted": 0, "angle_from_the_leaving_atom": 79}], "other_changing_bonds": [{"atoms": "F6–H14", "length_ang": 1.008, "bond_order": 0.56}, {"atoms": "O7–H14", "length_ang": 1.432, "bond_order": 0.24}]}, {"point": "intermediate 1", "what": "an intermediate with the bond whole, and a new group other than water on the metal", "molecules": "HfH₅NOF₄ + 2 H₂O", "free_energy_at_25_C_kJ_per_mol": {"ωB97M-V": -196.2, "PBE0-D3(BJ)": -179.0, "r²SCAN-D4": -193.0, "LC-ωPBE-D3(BJ)": -196.4, "CCSD(T)": -197.4, "ωB97M-V in C-PCM": -225.4}, "energy_without_thermal_terms_by_ωB97M-V_kJ_per_mol": -262.1, "centre": "Hf2", "centre's_charge": 1.9, "centre's_neighbours": [{"atoms": "Hf2–N5", "group": "NH₃, which leaves", "length_ang": 2.368, "bond_order": 0.35, "charge": -0.81, "hydrogen_bonds_accepted": 0}, {"atoms": "Hf2–F1", "group": "F", "length_ang": 2.018, "bond_order": 0.6, "charge": -0.58, "hydrogen_bonds_accepted": 1, "angle_from_the_leaving_atom": 83}, {"atoms": "Hf2–F3", "group": "F", "length_ang": 1.975, "bond_order": 0.71, "charge": -0.57, "hydrogen_bonds_accepted": 0, "angle_from_the_leaving_atom": 85}, {"atoms": "Hf2–F4", "group": "F", "length_ang": 1.991, "bond_order": 0.66, "charge": -0.59, "hydrogen_bonds_accepted": 0, "angle_from_the_leaving_atom": 85}, {"atoms": "Hf2–F6", "group": "F", "length_ang": 1.983, "bond_order": 0.7, "charge": -0.57, "hydrogen_bonds_accepted": 0, "angle_from_the_leaving_atom": 177}, {"atoms": "Hf2–O9", "group": "OH₂", "length_ang": 2.222, "bond_order": 0.4, "charge": -0.72, "hydrogen_bonds_accepted": 0, "angle_from_the_leaving_atom": 85}]}, {"point": "saddle 2", "what": "Between the two ends of its descents, Hf2–N5 breaks.", "unstable_mode_per_cm": "150i", "that_mode_mostly_changes": ["Hf2–N5"], "free_energy_at_25_C_kJ_per_mol": {"ωB97M-V": -153.0, "PBE0-D3(BJ)": -127.5, "r²SCAN-D4": -147.1, "LC-ωPBE-D3(BJ)": -145.7, "CCSD(T)": -150.5, "ωB97M-V in C-PCM": -183.9}, "energy_without_thermal_terms_by_ωB97M-V_kJ_per_mol": -222.0, "centre": "Hf2", "centre's_charge": 1.88, "centre's_neighbours": [{"atoms": "Hf2–N5", "group": "NH₃, which leaves", "length_ang": 3.06, "bond_order": 0.12, "charge": -0.85, "hydrogen_bonds_accepted": 1}, {"atoms": "Hf2–F1", "group": "F", "length_ang": 1.98, "bond_order": 0.7, "charge": -0.57, "hydrogen_bonds_accepted": 0, "angle_from_the_leaving_atom": 152}, {"atoms": "Hf2–F3", "group": "F", "length_ang": 2.001, "bond_order": 0.64, "charge": -0.61, "hydrogen_bonds_accepted": 0, "angle_from_the_leaving_atom": 79}, {"atoms": "Hf2–F4", "group": "F", "length_ang": 1.999, "bond_order": 0.65, "charge": -0.6, "hydrogen_bonds_accepted": 0, "angle_from_the_leaving_atom": 86}, {"atoms": "Hf2–F6", "group": "F", "length_ang": 1.987, "bond_order": 0.68, "charge": -0.58, "hydrogen_bonds_accepted": 0, "angle_from_the_leaving_atom": 65}, {"atoms": "Hf2–O8", "group": "OH₂", "length_ang": 2.287, "bond_order": 0.33, "charge": -0.72, "hydrogen_bonds_accepted": 0, "angle_from_the_leaving_atom": 62}, {"atoms": "Hf2–O9", "group": "OH₂", "length_ang": 2.297, "bond_order": 0.34, "charge": -0.71, "hydrogen_bonds_accepted": 0, "angle_from_the_leaving_atom": 133}]}, {"point": "the products' complex", "molecules": "HfH₃O₂F₄⁻ + NH₄⁺ + H₂O", "free_energy_at_25_C_kJ_per_mol": {"ωB97M-V": -206.1, "PBE0-D3(BJ)": -186.2, "r²SCAN-D4": -204.3, "LC-ωPBE-D3(BJ)": -203.2, "CCSD(T)": -205.1, "ωB97M-V in C-PCM": -237.3}, "energy_without_thermal_terms_by_ωB97M-V_kJ_per_mol": -273.1, "centre": "Hf2", "centre's_charge": 1.83, "centre's_neighbours": [{"atoms": "Hf2–N5", "group": "NH₄, which leaves", "length_ang": 4.186, "bond_order": 0, "charge": -0.61, "hydrogen_bonds_accepted": 0}, {"atoms": "Hf2–F1", "group": "F", "length_ang": 2.008, "bond_order": 0.63, "charge": -0.61, "hydrogen_bonds_accepted": 0}, {"atoms": "Hf2–F3", "group": "F", "length_ang": 2.006, "bond_order": 0.64, "charge": -0.61, "hydrogen_bonds_accepted": 0}, {"atoms": "Hf2–F4", "group": "F", "length_ang": 2.05, "bond_order": 0.55, "charge": -0.6, "hydrogen_bonds_accepted": 1}, {"atoms": "Hf2–F6", "group": "F", "length_ang": 2.044, "bond_order": 0.56, "charge": -0.61, "hydrogen_bonds_accepted": 1}, {"atoms": "Hf2–O8", "group": "OH₂", "length_ang": 2.335, "bond_order": 0.3, "charge": -0.72, "hydrogen_bonds_accepted": 0}, {"atoms": "Hf2–O9", "group": "OH", "length_ang": 2.004, "bond_order": 0.84, "charge": -0.88, "hydrogen_bonds_accepted": 0}]}], "barrier": {"at_25_C_kJ_per_mol": {"ωB97M-V": 43.2, "PBE0-D3(BJ)": 52.6, "r²SCAN-D4": 46.0, "LC-ωPBE-D3(BJ)": 52.4, "CCSD(T)": 46.9, "ωB97M-V in C-PCM": 43.7}, "range_over_the_methods_kJ_per_mol": 9.4, "that_range_as_percent_of_ωB97M-V's_barrier": 22, "by_ωB97M-V_it_runs": "from intermediate 1 to saddle 2", "its_parts_by_ωB97M-V_kJ_per_mol": {"energy_in_a_vacuum": 75.8, "the_continuum": -35.7, "zero_point_energy": -0.3, "thermal_enthalpy": -1.6, "minus_T_times_entropy": 5.0}, "the_same_rise_by_the_structures'_B3LYP-D4_kJ_per_mol": 51.7}, "rates": [{"celsius": 25, "barrier_by_ωB97M-V_kJ_per_mol": 43.2, "log10_of_the_rate_per_second_with_1_mol_per_L_of_etchant": {"ωB97M-V": 5.2, "PBE0-D3(BJ)": 3.6, "r²SCAN-D4": 4.7, "LC-ωPBE-D3(BJ)": 3.6, "CCSD(T)": 4.6, "ωB97M-V in C-PCM": 5.1}}, {"celsius": 80, "barrier_by_ωB97M-V_kJ_per_mol": 43.8, "log10_of_the_rate_per_second_with_1_mol_per_L_of_etchant": {"ωB97M-V": 6.4, "PBE0-D3(BJ)": 5.1, "r²SCAN-D4": 6.0, "LC-ωPBE-D3(BJ)": 5.1, "CCSD(T)": 5.9, "ωB97M-V in C-PCM": 6.4}}], "net_reaction": {"about": "That bond's reaction with the neutral reagent, between separate molecules in the continuum with no explicit water, each at 1 mol/L but for water, which is pure. Against eight measured equilibria, ωB97M-V's net reactions are 28 kJ/mol (109%) too favourable for the four in which HF replaces a borate's OH, and 6 (47%) off on average for the rest. Against the NBS tables (Wagman et al., J. Phys. Chem. Ref. Data 11, Suppl. 2, 1982), ωB97M-V in SMD hydrates a lone HF 14 kJ/mol (43%) too weakly, and a water 4 kJ/mol (16%) too strongly, which by itself makes the side with HF too high.", "smiles": "F + [NH2][Hf]([F])([F])[F] >> N + [F][Hf]([F])([F])[F]", "free_energy_at_25_C_kJ_per_mol": {"ωB97M-V": -113.7, "PBE0-D3(BJ)": -109.7, "r²SCAN-D4": -117.9, "LC-ωPBE-D3(BJ)": -116.7, "CCSD(T)": -114.9, "ωB97M-V in C-PCM": -102.1}, "energy_without_thermal_terms_by_ωB97M-V_kJ_per_mol": -117.7}, "starts_in_the_search": 10569, "series": ["MF₃–NH₂, in which what changes is the element M", "HfF₃–NH₂ with each etchant"], "structures_ang": {"the separate cluster": ["N -0.289 0.734 0.953", "Hf 0.154 -0.450 -0.626", "F 2.086 -0.776 -0.618", "F -0.419 0.489 -2.238", "F -0.733 -2.159 -0.303", "H -0.508 1.731 0.903", "H -0.292 0.431 1.929"], "the reactants' complex": ["F -2.751 1.021 0.239", "Hf -0.779 1.078 0.481", "F -0.315 2.447 -0.871", "F -0.853 2.316 2.018", "N -1.181 -0.635 2.065", "F 2.829 0.379 -0.988", "O 1.267 -1.224 -2.425", "O 1.235 0.511 0.735", "O -0.836 -0.532 -1.054", "H -1.264 -1.558 1.627", "H -2.055 -0.478 2.577", "H -0.442 -0.715 2.770", "H 2.089 0.454 -0.164", "H -0.040 -0.817 -1.615", "H 1.212 -0.945 -3.352", "H 1.583 0.065 1.521", "H -1.643 -0.730 -1.554", "H 1.945 -0.636 -2.011"], "saddle 1": ["F 1.713 0.309 0.791", "Hf -0.094 0.318 -0.070", "F -1.951 1.081 -0.112", "F -0.936 -1.460 0.398", "N 0.387 2.628 -0.034", "F 1.441 -1.754 -0.992", "O 0.116 -3.738 -0.519", "O 0.127 0.454 -2.052", "O -0.535 0.832 2.176", "H 1.338 2.827 -0.356", "H 0.312 3.019 0.909", "H -0.246 3.171 -0.627", "H -0.592 -3.197 -0.108", "H 0.947 -2.622 -0.857", "H -0.285 -4.147 -1.303", "H -0.342 1.099 -2.600", "H 0.043 0.447 2.854", "H -1.444 0.733 2.504"], "intermediate 1": ["F -0.271 -1.082 1.333", "Hf 0.740 0.641 1.615", "F -0.392 1.249 3.115", "F 1.631 2.399 1.338", "N -0.971 1.523 0.235", "F 2.186 -0.162 2.708", "O -1.812 -1.708 -0.811", "O 0.372 -0.971 -2.251", "O 1.713 0.081 -0.302", "H -1.085 2.534 0.356", "H -0.790 1.369 -0.762", "H -1.884 1.102 0.430", "H -2.045 -2.648 -0.833", "H -1.349 -1.576 0.045", "H -0.455 -1.314 -1.821", "H 0.807 -1.748 -2.635", "H 1.217 -0.354 -1.078", "H 2.389 0.665 -0.682"], "saddle 2": ["F 0.506 3.006 -0.873", "Hf 0.156 1.057 -0.868", "F -1.626 0.998 0.042", "F 1.860 0.540 -1.774", "N -1.025 -1.488 -2.088", "F -0.754 1.310 -2.615", "O 0.328 -0.480 2.847", "O 0.540 -0.936 0.184", "O 1.079 1.520 1.184", "H -0.620 -1.345 -3.016", "H -1.058 -2.502 -1.945", "H -1.997 -1.176 -2.145", "H -0.036 -1.556 -0.307", "H 0.850 0.937 1.951", "H -0.523 -0.429 3.312", "H 0.345 -1.002 1.150", "H 1.032 2.440 1.487", "H 0.945 -0.892 3.473"], "the products' complex": ["F 1.981 -1.101 2.196", "Hf 0.883 0.459 1.569", "F -0.113 0.497 3.310", "F 1.693 0.251 -0.303", "N 0.172 -0.481 -2.448", "F -0.617 1.552 0.715", "O -2.128 -0.015 -0.854", "O -0.561 -1.274 0.966", "O 2.146 1.949 2.017", "H 0.302 -1.464 -2.710", "H 0.852 -0.219 -1.699", "H -1.816 0.771 -0.354", "H -3.093 0.053 -0.912", "H 0.312 0.110 -3.274", "H -1.245 -1.046 0.289", "H -0.182 -2.129 0.708", "H 2.202 2.430 2.854", "H -0.788 -0.343 -2.068"]}, "run_times": ["search by a learned potential (OrbMol-v2) plus a model of solvation, 5 runs (11 to 18 atoms): 125 to 1,400 s each on 16 vCPUs (AMD EPYC).", "convergence of saddles, with the descents to their ends, by B3LYP-D4 in C-PCM water, in PySCF, 7 runs (18 atoms): 253 to 654 s each on 8 vCPUs (AMD EPYC, Intel Xeon).", "relaxation of the lowest candidates by B3LYP-D4 in C-PCM water, in PySCF, 4 runs (18 atoms): 50 to 320 s each on 8 vCPUs (AMD EPYC, Intel Xeon).", "vibrations by B3LYP-D4 in C-PCM water, in PySCF, 6 runs (18 atoms): 301 to 364 s each on 16 vCPUs (AMD EPYC, Intel Xeon).", "def2-TZVPD single points in PySCF, in four functionals in SMD water, and in ωB97M-V also in C-PCM and a vacuum, 13 runs (2 to 18 atoms): 11 to 488 s each on 4 vCPUs (AMD EPYC, Intel Xeon).", "search by a learned potential (OrbMol-v2) plus a model of solvation, 4 runs (2 to 7 atoms): 11 to 141 s each on 4 vCPUs (AMD EPYC).", "relaxation of the lowest candidates by B3LYP-D4 in C-PCM water, in PySCF, 9 runs (2 to 11 atoms): 12 to 117 s each on 4 vCPUs (AMD EPYC, Intel Xeon).", "vibrations by B3LYP-D4 in C-PCM water, in PySCF, 6 runs (2 to 11 atoms): 7 to 113 s each on 4 vCPUs (AMD EPYC, Intel Xeon)."]}